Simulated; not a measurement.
{"formula": "SrYBr5", "space_group": "P2_1/m", "property": "effective masses", "method": {"name": "r²SCAN+rVV10 without spin–orbit coupling or phonons, as the bare bands' conductivity masses, averaged over each edge's carriers at 300 K", "program": "The DFT code and BoltzTraP2 26.3.1"}, "notes": ["A carrier's mass is the harmonic mean over directions.", "The distance to the next band is the least at one k-point, among the states within 0.1 eV of the edge.", "Coordinates of k are in the reciprocal axes of the conventional cell.", "The remaining notes are on the crystal's structure and ground state.", "The gap of a halide in r²SCAN+rVV10 is typically 25 to 35% too narrow, by our tests."], "caution": "Some of these results are doubtful; see the notes after them.", "values": {"electron_mass_mₑ": 9.4, "electron_masses_by_direction_mₑ": {"along b": 6.3, "at 3° from a": 7.2, "at 3° from the normal to the ab plane": 44}, "electron_mass_within_layers_mₑ": 9.2, "electron_density_of_states_mass_mₑ": 8.6, "effective_density_of_conduction_states_at_300_K_per_cm3": 6.3e+20, "conduction_bottom_at": "near k = (0.5, 0.1, 0)", "distance_to_the_next_conduction_band_eV": 0.01, "hole_mass_mₑ": 3.2, "hole_masses_by_direction_mₑ": {"at 19° from the normal to the bc plane": 1.4, "at 19° from c": 9.5, "along b": 11}, "hole_mass_within_layers_mₑ": 9.0, "hole_density_of_states_mass_mₑ": 5.0, "effective_density_of_valence_states_at_300_K_per_cm3": 2.8e+20, "valence_top_at": "Γ", "distance_to_the_next_valence_band_eV": 0.16}, "structure": {"cell": {"a": 7.846, "b": 4.264, "c": 13.331, "beta": 89.35}, "sites": [["Sr", "2e", 0.0619, 0.25, 0.1511], ["Y", "2e", 0.5768, 0.25, 0.6506], ["Br", "2e", 0.1698, 0.25, 0.9284], ["Br", "2e", 0.3151, 0.25, 0.4857], ["Br", "2e", 0.6425, 0.25, 0.2921], ["Br", "2e", 0.6364, 0.25, 0.8579], ["Br", "2e", 0.9375, 0.25, 0.667]], "relaxed_in": "r²SCAN+rVV10", "starting_structure": "a calculated one from the Alexandria database"}, "ground_state": {"method": "r²SCAN+rVV10", "program": "dft", "energy_above_hull_meV_per_atom": 51, "magnetic_order": "none"}, "notes_on_the_results": {"notes": ["HSE06 puts the conduction bottom at zone-boundary point k = (0.5, 0, 0), so the electrons' masses may differ from these."], "on_the_method": {"known_error": "We have no test on bands as narrow as its electrons' and holes', whose masses depend strongly on the functional, and whose real carriers often hop as small polarons."}}, "run_times": {"this_property": ["r²SCAN+rVV10 single point with band energies, 5 runs (14 atoms, 24 k-points): from 14 s (bands at 40 k-points) to 38 s (bands at 246 k-points) on 16 vCPUs (Intel Xeon), summing to 2.2 min.", "r²SCAN+rVV10 single point with band energies (14 atoms, 24 k-points, bands at 2 k-points): 8 s on 4 vCPUs (Intel Xeon).", "BoltzTraP2, band interpolation and Boltzmann transport (14 atoms, 7 bands, 497 irreducible k-points): 6 s on 4 vCPUs (AMD EPYC).", "Together these used 37 vCPU-minutes."]}}